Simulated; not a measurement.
{"formula": "CoCr(PO4)2", "space_group": "P2_1/m", "property": "relaxed structure and formation energy", "method": {"name": "r²SCAN+U (U = 2.3 eV on Co and 1 eV on Cr)", "program": "dft", "known_error": "On oxides and halides with a U in our tests, it missed measured formation enthalpies by 0.03 eV per atom and volumes by 1% on average. Its competing phases and elements may have used one too. Put on one zero, their energies agreed within 0.13 meV per atom in nine of ten, but about one magnetic run in fifty ended in another state."}, "notes": ["The hull is built from a list of measured and predicted phases of these elements, in the same method. Most of those were relaxed by a learned potential and then loosely by DFT, which in a few left the potential's cell as it was.", "The energies of the metals with a U, and of O₂, F₂ and Cl₂, each have a shift that is fitted to measured formation enthalpies.", "A label such as P1 counts that element's sites, in the structure's order.", "The formation energy is relative to Co's fitted energy, Cr's fitted energy, black P (measured enthalpies usually start from red P or else from white P, which lies higher) and O₂'s fitted energy.", "In our tests on oxides, the gap in r²SCAN with a U missed measured ones by 0.5 eV on average, and was about as often too wide as too narrow.", "r²SCAN+U can choose the wrong magnetic order, or give one to a crystal that really has none."], "caution": "Some of these results are doubtful; see the notes after them.", "structure": {"cell": {"a": 4.75, "b": 5.713, "c": 9.666, "beta": 92}, "sites": [["Co", "2e", 0.0478, 0.25, 0.2317], ["Cr", "2e", 0.4454, 0.25, 0.7301], ["P", "2e", 0.6157, 0.25, 0.4118], ["P", "2e", 0.8881, 0.25, 0.9088], ["O", "2e", 0.1996, 0.25, 0.8849], ["O", "2e", 0.2976, 0.25, 0.3824], ["O", "2e", 0.6752, 0.25, 0.566], ["O", "2e", 0.8422, 0.25, 0.0647], ["O", "4f", 0.2406, 0.5392, 0.6617], ["O", "4f", 0.2736, 0.5427, 0.1637]], "relaxed_in": "r²SCAN+U (U = 2.3 eV on Co and 1 eV on Cr)", "before_relaxation": {"source": "a calculated one from the Alexandria database", "space_group": "P2_1/m", "cell": {"a": 4.784, "b": 5.785, "c": 9.857, "beta": 91.38}, "sites": [["Co", "2e", 0.076, 0.25, 0.2177], ["Cr", "2e", 0.4499, 0.25, 0.7254], ["P", "2e", 0.613, 0.25, 0.403], ["P", "2e", 0.9036, 0.25, 0.9081], ["O", "2e", 0.2158, 0.25, 0.8866], ["O", "2e", 0.2916, 0.25, 0.3804], ["O", "2e", 0.6626, 0.25, 0.5565], ["O", "2e", 0.837, 0.25, 0.059], ["O", "4f", 0.2419, 0.5401, 0.6678], ["O", "4f", 0.2577, 0.545, 0.1686]]}}, "values": {"formation_energy_eV_per_atom": -2.176, "energy_above_hull_meV_per_atom": 36, "band_gap_eV": 0.89, "gap_is_direct": false, "least_direct_gap_eV": 0.99, "density_g_per_cm3": 3.81, "volume_Å3_per_atom": 10.92, "magnetic_order": "ferrimagnetic", "kind_of_order_is_decided_in_this_method": false, "net_moment_μB_per_formula_unit": 1.0, "dimensions_of_bonding": 3, "is_polar": false, "nearest_neighbours_Å": {"P–O": 1.51, "Co–O": 1.85, "Cr–O": 1.93}, "neighbours": {"Co": "6 O (2 at 1.85 to 1.86 and 4 at 2.10 to 2.12 Å, the nearest two 172° apart) [CoO₆ octahedron, uneven bonds, angles 69 to 105°]", "Cr": "6 O at 1.93 to 2.03 Å [CrO₆ octahedron, angles 71 to 110°]", "P1 and P2": "4 O at 1.51 to 1.57 Å", "O1 and O3": "1 P at 1.51 Å and 1 Cr at 1.93 to 1.96 Å (P–O–Cr 135 to 138°)", "O2 and O4": "1 P at 1.53 Å and 1 Co at 1.85 to 1.86 Å (P–O–Co 139 to 140°)", "O5 and O6": "1 P at 1.56 to 1.57 Å, 1 Cr at 2.02 to 2.03 Å and 1 Co at 2.10 to 2.12 Å"}, "shortest_distances_of_other_pairs_Å": {"Co–Cr": 3.72}, "lowest_mixture_of_other_formulas": [{"formula": "CrPO4", "space_group": "Imma", "share_of_atoms": 0.5, "formation_energy_eV_per_atom": -2.47, "structure_is_from": "the Materials Project"}, {"formula": "Co2P2O7", "space_group": "P2_1/c", "share_of_atoms": 0.458, "formation_energy_eV_per_atom": -2.133, "structure_is_from": "the Materials Project"}, {"formula": "O2", "share_of_atoms": 0.042}], "energy_above_that_mixture_meV_per_atom": 36}, "notes_on_the_results": {"notes": ["DFT reaches this structure both by itself and after a learned potential has taken the relaxation's first steps. No distortion of lower symmetry was looked for, except any that an order of spins or orbitals brings, so the crystal may be unstable against one.", "Through its 6 O, Co shares an edge with 1 P, and corners with 4 Cr and 4 P. Through its 6 O, Cr shares an edge with 1 P, and corners with 4 Co and 4 P. Through its 4 O, P1 shares an edge with 1 Co, and corners with 1 Co and 3 Cr. Through its 4 O, P2 shares an edge with 1 Cr, and corners with 3 Co and 1 Cr.", "No other structure of this formula was found to lie lower.", "The magnetic order is undecided, since the lowest states are too close to rank with confidence.", "The gap depends on the order: in r²SCAN+U and on the same k-points, another state, with opposed spins and no net moment, has a gap that is 0.14 eV wider.", "Occupations of the d shells' natural orbitals, out of 1 for each spin, with U = 2.3 eV on Co and 1 eV on Cr: Co, majority 1.00 × 3, 0.99 × 2 and minority 1.00, 0.31, 0.21, 0.18, 0.17; Cr, majority 0.98, 0.97 × 2, 0.28, 0.27 and minority 0.23, 0.21, 0.09 × 2, 0.08.", "The electrons with a U may settle in several states, and this is the lowest that a search found in this cell.", "The band gap is indirect, from a point near k = (0, 0.26, 0.5) to the zone-boundary point k = (0.5, 0, 0). Both edges of the gap belong to the minority spin. The least direct gap within one spin lies at a point near k = (0, 0.19, 0.5). Here k is in the reciprocal axes of the conventional cell."]}, "run_times": {"relaxation_and_ground_state": ["The learned potential PET-OMat, first guess at the structure, which DFT may not use (24 atoms): 9 s on 4 vCPUs (Intel Xeon).", "r²SCAN+U single point, 8 runs (24 atoms): from 13 s (24 k-points, spin-polarised, light settings) to 41 s (36 k-points, spin-polarised) on 4 vCPUs (AMD EPYC), summing to 3.3 min.", "r²SCAN+U single point, 34 runs (spin-polarised): from 12 s (24 atoms, 72 k-points, light settings) to 47 s (48 atoms, 84 k-points) on 16 vCPUs, summing to 13 min.", "r²SCAN+U search for the lowest filling of the orbitals, 3 runs (24 atoms, 12 k-points, spin-polarised, light settings): 19 s to 6.7 min each on 4 vCPUs (AMD EPYC), summing to 8.8 min.", "r²SCAN+U relaxation, 6 runs: from 18 s (24 atoms, 150 k-points, 2 steps) to 34 s (24 atoms, 72 k-points, spin-polarised, 7 steps) on 16 vCPUs, summing to 2.7 min.", "r²SCAN+U single point with band energies, 2 runs (24 atoms, 168 k-points, spin-polarised): 21 s (bands at 15 k-points) and 49 s (bands at 161 k-points) on 16 vCPUs (AMD EPYC).", "Together these used 5.2 vCPU-hours."]}}